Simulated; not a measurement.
{"formula": "Ba2Se3", "space_group": "I4_1md", "property": "relaxed structure and formation energy", "method": {"name": "r²SCAN+rVV10", "program": "dft"}, "notes": ["A learned potential took the relaxation's first steps, and DFT finished it. No distortion of lower symmetry was looked for, except any that an order of spins or orbitals brings, so the crystal may be unstable against one.", "The hull is built from a list of measured and predicted phases of these elements, in the same method. Most of those were relaxed by a learned potential and then loosely by DFT, which in a few left the potential's cell as it was.", "A label such as Ba1 counts that element's sites, in the structure's order.", "The formation energy is relative to bcc Ba and trigonal Se."], "caution": "Some of these results are doubtful; see the notes after them.", "values": {"formation_energy_eV_per_atom": -1.896, "energy_above_hull_meV_per_atom": 48, "cohesive_energy_eV_per_atom": 4.41, "band_gap_eV": 0.95, "gap_is_direct": true, "least_direct_gap_eV": 0.95, "density_g_per_cm3": 5.36, "volume_Å3_per_atom": 31.69, "magnetic_order": "none", "dimensions_of_bonding": 3, "is_polar": true, "nearest_neighbours_Å": {"Se–Se": 2.4, "Ba–Se": 3.18}, "neighbours": {"Ba1": "9 Se (5 at 3.20 to 3.39 and 4 at 3.85 Å)", "Ba2": "9 Se at 3.18 to 3.47 Å", "Se1": "6 Ba at 3.18 to 3.38 Å", "Se2": "1 Se at 2.40 Å and 6 Ba at 3.34 to 3.85 Å"}, "shortest_distances_of_other_pairs_Å": {"Ba–Ba": 3.94}, "lowest_mixture_of_other_formulas": [{"formula": "BaSe", "space_group": "Fm-3m", "share_of_atoms": 0.6, "formation_energy_eV_per_atom": -2.395, "structure_is_from": "the Materials Project"}, {"formula": "BaSe3", "space_group": "P-42_1m", "share_of_atoms": 0.4, "formation_energy_eV_per_atom": -1.266, "structure_is_from": "the Materials Project"}], "energy_above_that_mixture_meV_per_atom": 48}, "structure": {"cell": {"a": 6.135, "c": 16.841}, "sites": [["Ba", "4a", 0, 0, 0], ["Ba", "4a", 0, 0, 0.3967], ["Se", "4a", 0, 0, 0.1961], ["Se", "8b", 0, 0.3045, 0.8318]], "relaxed_in": "r²SCAN+rVV10", "before_relaxation": {"source": "a calculated one from the Alexandria database", "space_group": "I4_1md", "cell": {"a": 6.268, "c": 16.985}, "sites": [["Ba", "4a", 0, 0, 0], ["Ba", "4a", 0, 0, 0.4], ["Se", "4a", 0, 0, 0.1971], ["Se", "8b", 0, 0.3071, 0.835]]}}, "notes_on_the_results": {"notes": ["Through its 9 Se, each Ba shares faces with 10 Ba, edges with 2 Ba, and corners with 9 Ba.", "Another structure of this formula, one from Alexandria in space group P-1, lies 23 meV per atom above the crystal.", "No moments survive from a start with parallel spins.", "The band gap is direct, at a point near k = (0.5, 0, 0). Here k is in the reciprocal axes of the conventional cell.", "At its size, the gap in r²SCAN+rVV10 is typically 20 to 40% too narrow, by our tests, and can be under half the real one."], "on_the_method": {"known_error": "On compounds with a large volume per atom in our tests, it missed measured formation enthalpies by 0.06 eV per atom and volumes by 1.7% on average. Its competing phases and elements may have used any of our builds. Put on one zero, their energies agreed within 0.13 meV per atom in nine of ten, but about one magnetic run in fifty ended in another state."}}, "run_times": {"relaxation_and_ground_state": ["The learned potential PET-MAD, first guess at the structure, which DFT may not use (10 atoms): 11 s on 4 vCPUs (Intel Xeon).", "r²SCAN+rVV10 single point, 2 runs (10 atoms): 16 s (32 k-points, spin-polarised) and 16 s (147 k-points) on 4 vCPUs (AMD EPYC).", "r²SCAN+rVV10 relaxation (10 atoms, 75 k-points, 5 steps): 10 s on 16 vCPUs (AMD EPYC).", "r²SCAN+rVV10 single point with band energies (10 atoms, 32 k-points, bands at 41 k-points): 24 s on 4 vCPUs (AMD EPYC).", "r²SCAN+rVV10 single point with band energies (10 atoms, 32 k-points, bands at 47 k-points): 7 s on 16 vCPUs (AMD EPYC).", "Together these used 9.0 vCPU-minutes."]}}